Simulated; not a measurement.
{"title": "Ga(CH₃)₃(g) + H* → Ga(CH₃)₂* + CH₄(g), at a surface Ge atom on H-covered Ge(110)", "sort": "exchange with a surface group", "process": "epitaxy on Ge from the vapour, or its doping, pretreatment or contamination", "equation": "Ga(CH₃)₃(g) + H* → Ga(CH₃)₂* + CH₄(g)", "surface": "H-covered Ge(110): unreconstructed. Each dangling bond bears H. The site is a surface Ge atom. In the equation, * marks a group on the surface.", "molecules": ["trimethylgallium"], "series": [{"series": "exchange with a surface group, as the reaction changes (crystal: Ge; face: (110); cover of the other sites: H; at a surface Ge atom)", "what_changes": "the reaction", "here": "Ga(CH₃)₃(g) + H* → Ga(CH₃)₂* + CH₄(g)"}, {"series": "exchange with a surface group, as the crystal changes (reaction: Ga(CH₃)₃(g) + H* → Ga(CH₃)₂* + CH₄(g); face: (110); cover of the other sites: H)", "what_changes": "the crystal", "here": "Ge, at a surface Ge atom"}, {"series": "exchange with a surface group, as the face changes (reaction: Ga(CH₃)₃(g) + H* → Ga(CH₃)₂* + CH₄(g); crystal: Ge; cover of the other sites: H; at a surface Ge atom)", "what_changes": "the face", "here": "(110)"}], "method": {"slab": "The slab has 5 atomic layers, and was built at the bulk's r²SCAN+rVV10 lattice constants. Its lowest layer is held, as is the underside's ending of H. The top's reconstruction and cover were chosen, and weren't tested against others. For this record DFT relaxed all but the 24 held atoms of the slab's 84 (Ge₆₀H₂₄), in a periodic cell of 12.00 by 11.31 Å at 90° (1.36 nm²) that is 27.5 Å high.", "dft": "Plane-wave PAW DFT in our DFT code, with a cutoff of 510 eV (around which the plane waves fade out), a 2×2 mesh of k-points shifted from Γ by 0.5 and 0.5 of a step, Gaussian smearing of 0.02 eV and a dipole correction. Each gas is one molecule in a box, at the same cutoff. Structures were converged on r²SCAN+rVV10's own forces, to 0.03 eV/Å unless a doubt says otherwise, by our optimiser, in which a learned potential only chooses the next point. Each energy is then a single point with a search for lower electronic states, magnetic ones included. The values in HSE06-D3(BJ), rev-vdW-DF2, RPBE and ωB97M-V are such single points on r²SCAN+rVV10's structures, and not those methods' own minima or saddles. RPBE has no dispersion term, so can put a state that dispersion binds, as it does a large adsorbed molecule, far too high.", "search": "Paths were searched with the potential PET-MAD (PET-MAD-S 1.6, learned from r²SCAN without spin), with D3(BJ) added. From 1 choice of reacting atoms it relaxed 112 poses with the bonds half made, tried to climb from 16 of them to saddles, and drove the bonds from 10 other starts, and found 10 paths, repeats included. One of the lowest paths was then tried in DFT. Each saddle has a negative curvature in DFT, and was followed down on both sides. A lower path, or another reaction altogether, may exist. Any barrier between the gas and the path's start wasn't searched for in DFT.", "clusters": "A value “on a cluster” is the slab's in ωB97M-V, plus the named method's less ωB97M-V's on C3H19GaGe4, which is cut from each structure around the reacting atoms, with H on its 7 cut bonds. A gas is its own cluster. Those runs are our DFT code's, all-electron and scalar-relativistic, with the functionals in x2c-TZVPPall with added diffuse functions, and with no counterpoise correction. CCSD(T) is on restricted Hartree–Fock orbitals, with a frozen core and frozen natural orbitals, in x2c-TZVPPall, and MP2 adds the step to x2c-QZVPPall with diffuse functions, without extrapolating. Whatever the cluster leaves out, such as most of a molecule's binding by dispersion, stays the hybrid's. As a test of the cut, the change from r²SCAN+rVV10 to ωB97M-V in the barrier differs by 0.01 eV between cluster and slab, or 1% of that value.", "zero_point_terms": "They are harmonic, from the vibrations of 20 atoms at and around the reacting bonds, with all the others held. Each is for r²SCAN+rVV10's own states, and needn't suit a method whose value is between others.", "warnings": "The optimiser's points go through the program's interface for dynamics, which can warn of a trajectory's energy whenever the search jumps to an unrelated structure. A real change of electronic state at a given structure shows against its single point, and is then listed as a doubt."}, "known_errors": ["This sort of step hasn't been checked against measurements. Where 17 of our saddles' energies from the gas were set against experiments, mostly for small molecules on silicon and metals, r²SCAN+rVV10 was off by 0.38 eV on average (70% of their mean size), and too low in 16. On the same structures the error was 0.30 eV (55%) in rev-vdW-DF2, 0.28 eV (51%) in RPBE.", "In 94 random steps of this kind, a second search with two to four times the tries found a path more than 0.1 eV lower, or one with no barrier, in 6, where barriers averaged 1.0 eV. Six slower ones hadn't ended, and neither search can find a mechanism that wasn't among its routes.", "On our structures, mostly of non-metals, VASP's single points repeated 133 of r²SCAN+rVV10's barriers to 0.008 eV on average (1% of their mean size), and 159 reaction energies to 0.012 eV (1%). A finer k-mesh moved such values by under 0.01 eV on average (under 1%), and by 0.17 eV at most.", "Energies are electronic ones, extrapolated to no smearing, with no zero-point, thermal or entropy terms and no spin–orbit coupling. They hold for this slab and coverage, and the slab's size wasn't varied for this case."], "reacting_bonds": {"site_and_mechanism": "the two bonds swap partners", "bonds_to_form": ["Ga85–Ge8", "C86–H83"], "bonds_to_break": ["Ga85–C86", "Ge8–H83"]}, "outcome": "One saddle was found on the path.", "values": [{"quantity": "barrier", "definition": "The energy of the saddle less that of the path's start.", "eV": {"r²SCAN+rVV10": 1.03, "CCSD(T) on a cluster": 1.31, "HSE06-D3(BJ)": 1.1, "rev-vdW-DF2": 0.99, "RPBE": 1.16, "ωB97M-V": 1.37}, "agreement": "The slab's 4 methods with dispersion span 0.38 eV, or 37% of r²SCAN+rVV10's value.", "zero_point_term_to_add_eV": {"r²SCAN+rVV10": 0.0}}, {"quantity": "saddle's energy from the gas", "definition": "The energy of the saddle less that of the reactants apart. It's negative where the saddle lies below the gas's level.", "eV": {"r²SCAN+rVV10": 0.59, "CCSD(T) on a cluster": 0.85, "HSE06-D3(BJ)": 0.56, "rev-vdW-DF2": 0.6, "RPBE": 1.39, "ωB97M-V": 0.92}, "agreement": "The slab's 4 methods with dispersion agree on the sign, and span 0.36 eV, or 61% of r²SCAN+rVV10's value. RPBE, without dispersion, has the same sign as r²SCAN+rVV10.", "zero_point_term_to_add_eV": {"r²SCAN+rVV10": 0.04}}, {"quantity": "reverse barrier", "definition": "The energy of the saddle less that of the path's end.", "eV": {"r²SCAN+rVV10": 1.82, "CCSD(T) on a cluster": 2.1, "HSE06-D3(BJ)": 1.92, "rev-vdW-DF2": 1.8, "RPBE": 1.97, "ωB97M-V": 2.11}, "agreement": "The slab's 4 methods with dispersion span 0.31 eV, or 17% of r²SCAN+rVV10's value.", "zero_point_term_to_add_eV": {"r²SCAN+rVV10": -0.09}}, {"quantity": "largest rise", "definition": "Each method's own largest rise from one state to a later one, between the reactants and the products, among the states that it calculated. In r²SCAN+rVV10 it's from the path's start to the saddle.", "eV": {"r²SCAN+rVV10": 1.03, "CCSD(T) on a cluster": 1.31, "HSE06-D3(BJ)": 1.1, "rev-vdW-DF2": 0.99, "RPBE": 1.39, "ωB97M-V": 1.37}, "agreement": "The slab's 4 methods with dispersion span 0.38 eV, or 37% of r²SCAN+rVV10's value.", "zero_point_term_to_add_eV": {"r²SCAN+rVV10": 0.0}}, {"quantity": "adsorption energy", "definition": "The energy of the path's start less that of the reactants apart. It's negative where the gas binds, before it reacts. Only places near the reacting sites were searched.", "eV": {"r²SCAN+rVV10": -0.43, "CCSD(T) on a cluster": -0.46, "HSE06-D3(BJ)": -0.54, "rev-vdW-DF2": -0.39, "RPBE": 0.23, "ωB97M-V": -0.45}, "agreement": "The slab's 4 methods with dispersion agree on the sign, and span 0.15 eV, or 35% of r²SCAN+rVV10's value. RPBE, without dispersion, has the opposite sign to r²SCAN+rVV10.", "zero_point_term_to_add_eV": {"r²SCAN+rVV10": 0.04}}, {"quantity": "reaction energy", "definition": "The energy of the products apart less that of the reactants apart. It's negative where the step releases energy. The surface after was relaxed from this path's end, and may not be in its lowest form.", "eV": {"r²SCAN+rVV10": -1.07, "CCSD(T) on a cluster": -1.08, "HSE06-D3(BJ)": -1.2, "rev-vdW-DF2": -1.07, "RPBE": -0.69, "ωB97M-V": -1.02}, "agreement": "The slab's 4 methods with dispersion agree on the sign, and span 0.18 eV, or 17% of r²SCAN+rVV10's value. RPBE, without dispersion, has the same sign as r²SCAN+rVV10.", "zero_point_term_to_add_eV": {"r²SCAN+rVV10": 0.09}}, {"quantity": "reaction energy before anything leaves", "definition": "The energy of the path's end less that of the reactants apart.", "eV": {"r²SCAN+rVV10": -1.22, "CCSD(T) on a cluster": -1.25, "HSE06-D3(BJ)": -1.36, "rev-vdW-DF2": -1.2, "RPBE": -0.57, "ωB97M-V": -1.19}, "agreement": "The slab's 4 methods with dispersion agree on the sign, and span 0.17 eV, or 14% of r²SCAN+rVV10's value. RPBE, without dispersion, has the same sign as r²SCAN+rVV10.", "zero_point_term_to_add_eV": {"r²SCAN+rVV10": 0.13}}, {"quantity": "desorption energy of what leaves", "definition": "The energy of the products apart less that of the path's end. It includes the surface's relaxation afterwards, and no barrier to it was searched for.", "eV": {"r²SCAN+rVV10": 0.15, "CCSD(T) on a cluster": 0.18, "HSE06-D3(BJ)": 0.16, "rev-vdW-DF2": 0.13, "RPBE": -0.12, "ωB97M-V": 0.17}, "agreement": "The slab's 4 methods with dispersion agree on the sign, and span 0.04 eV, or 27% of r²SCAN+rVV10's value. RPBE, without dispersion, has the opposite sign to r²SCAN+rVV10.", "zero_point_term_to_add_eV": {"r²SCAN+rVV10": -0.03}}], "rate_constants": {"about": "log₁₀ of rates in s⁻¹ over one saddle at one site, by harmonic transition-state theory. Each takes its method's energies, and r²SCAN+rVV10's quantum vibrations of the atoms that the zero-point terms cover, with those under 50 cm⁻¹ raised to that. The spread is that of the methods with dispersion. It isn't the whole error, since tunnelling, other paths, anharmonic motion and the other atoms' entropy are left out. None is given where a barrier is too low for the theory, or from a molecule that the method binds by under 3kT. They haven't been checked against measurements, and aren't rates of growth or etching.", "tables": [{"of": "From the gas over the saddle. It's for a free site and an ideal gas at 1 Torr, and holds while adsorbed molecules mostly desorb again. None is given where they would mostly fill the site.", "rates": [{"celsius": 300, "log10_per_second": {"r²SCAN+rVV10": -6.0, "CCSD(T) on a cluster": -8.3, "HSE06-D3(BJ)": -5.8, "rev-vdW-DF2": -6.1, "RPBE": -13.1, "ωB97M-V": -8.9}, "spread_in_decades": 3.1}, {"celsius": 400, "log10_per_second": {"r²SCAN+rVV10": -5.1, "CCSD(T) on a cluster": -7.0, "HSE06-D3(BJ)": -4.9, "rev-vdW-DF2": -5.2, "RPBE": -11.1, "ωB97M-V": -7.6}, "spread_in_decades": 2.7}, {"celsius": 500, "log10_per_second": {"r²SCAN+rVV10": -4.5, "CCSD(T) on a cluster": -6.1, "HSE06-D3(BJ)": -4.2, "rev-vdW-DF2": -4.5, "RPBE": -9.7, "ωB97M-V": -6.6}, "spread_in_decades": 2.4}]}, {"of": "From the path's start over the saddle. The molecule can desorb instead, so this doesn't rank gases by how readily they react.", "rates": [{"celsius": 300, "log10_per_second": {"r²SCAN+rVV10": 2.9, "CCSD(T) on a cluster": 0.4, "HSE06-D3(BJ)": 2.2, "rev-vdW-DF2": 3.2, "RPBE": null, "ωB97M-V": -0.1}, "spread_in_decades": 3.3}, {"celsius": 400, "log10_per_second": {"r²SCAN+rVV10": 4.2, "CCSD(T) on a cluster": 2.1, "HSE06-D3(BJ)": 3.7, "rev-vdW-DF2": 4.5, "RPBE": null, "ωB97M-V": 1.6}, "spread_in_decades": 2.9}, {"celsius": 500, "log10_per_second": {"r²SCAN+rVV10": 5.2, "CCSD(T) on a cluster": 3.4, "HSE06-D3(BJ)": 4.7, "rev-vdW-DF2": 5.4, "RPBE": null, "ωB97M-V": 3.0}, "spread_in_decades": 2.4}]}]}, "states": {"about": "All of these are r²SCAN+rVV10's, unless a key names another method. An atom's number is its place in the cell, and a bonded neighbour is any atom within about 1.3 times the sum of the covalent radii, which at a saddle can be a mere contact. Energies count from the surface before the step, with any arriving gas far away. An imaginary wavenumber is from DFT's curvature along a direction that the optimiser's model gave, so its size is a lower limit. Stiff vibrations are the harmonic ones above 1300 cm⁻¹, of the atoms around the reacting bonds alone. Bader's charges are left out where their basins were doubtful, and on a slab with covalent bonds between like atoms, where their signs can mislead. Löwdin's are on another scale, and are too positive by the electrons that their orbitals miss, as their mean shows. A slab's gap and edges are those of the whole thin slab at its k-points, surface states and underside included, so they aren't the material's own. Those points omit Γ, so they can overstate even the slab's gap, and serve only to compare states. Where a molecule has no bound empty level, its LUMO is a state of its box. The dipole is the whole cell's, and is positive where its positive end is on top.", "in_order": [{"state": "the surface before the step", "is": "a minimum", "lengths_Å": {"Ge8–H83": 1.54}, "stiff_vibrations_per_cm": [2039, 2039, 2045], "bonded_neighbours_Å": {"Ge8": "H83 1.54, Ge5 2.43, Ge4 2.43, Ge20 2.44", "H83": "Ge8 1.54"}, "loewdin_charges_e": {"Ge8": 0.09, "H83": -0.02, "mean of all atoms": 0.03}, "gap_eV": {"r²SCAN+rVV10": 2.12, "HSE06-D3(BJ)": 2.48}, "band_edges_from_the_vacuum_eV": {"r²SCAN+rVV10": {"highest_filled": -4.96, "lowest_empty": -2.84}, "HSE06-D3(BJ)": {"highest_filled": -5.13, "lowest_empty": -2.65}}, "dipole_e_Å": 0.01}, {"state": "the arriving gas", "is": "a molecule of GaC₃H₉", "lengths_Å": {"Ga85–C86": 1.96}, "bonded_neighbours_Å": {"Ga85": "C90 1.96, C86 1.96, C94 1.96", "C86": "H88 1.09, H89 1.09, H87 1.09, Ga85 1.96"}, "loewdin_charges_e": {"Ga85": 0.96, "C86": -0.8, "mean of all atoms": 0.03}, "homo_lumo_gap_eV": {"r²SCAN+rVV10": 5.45, "HSE06-D3(BJ)": 6.18}}, {"state": "the path's start", "is": "a minimum", "energy_eV": -0.43, "lengths_Å": {"Ga85–Ge8": 3.48, "C86–H83": 2.9, "Ga85–C86": 1.97, "Ge8–H83": 1.57}, "bonded_neighbours_Å": {"Ge8": "H83 1.57, Ge4 2.43, Ge5 2.43, Ge20 2.45", "H83": "Ge8 1.57", "Ga85": "C94 1.97, C86 1.97, C90 1.97", "C86": "H89 1.09, H88 1.09, H87 1.09, Ga85 1.97"}, "loewdin_charges_e": {"Ge8": 0.13, "H83": -0.05, "Ga85": 0.84, "C86": -0.78, "mean of all atoms": 0.03}, "gap_eV": {"r²SCAN+rVV10": 2.12, "HSE06-D3(BJ)": 2.48}, "dipole_e_Å": -0.1}, {"state": "the saddle", "is": "a saddle", "energy_eV": 0.59, "lengths_Å": {"Ga85–Ge8": 2.78, "C86–H83": 1.57, "Ga85–C86": 2.14, "Ge8–H83": 1.95}, "angles_deg": {"C86–Ga85–Ge8": 90, "H83–Ge8–Ga85": 38, "Ga85–C86–H83": 53, "Ge8–H83–C86": 173}, "imaginary_wavenumber_per_cm": 1159, "bonded_neighbours_Å": {"Ge8": "H83 1.95, Ge5 2.45, Ge4 2.45, Ge20 2.48, Ga85 2.78", "H83": "Ga85 1.73, Ge8 1.95", "Ga85": "H83 1.73, C94 1.94, C90 1.95, C86 2.14, Ge8 2.78", "C86": "H89 1.09, H88 1.09, H87 1.10, Ga85 2.14"}, "loewdin_charges_e": {"Ge8": -0.07, "H83": 0.15, "Ga85": 0.77, "C86": -0.7, "mean of all atoms": 0.03}, "gap_eV": {"r²SCAN+rVV10": 2.07, "HSE06-D3(BJ)": 2.43}, "dipole_e_Å": 0.29}, {"state": "the path's end", "is": "a minimum", "energy_eV": -1.22, "lengths_Å": {"Ga85–Ge8": 2.45, "C86–H83": 1.09, "Ga85–C86": 3.67, "Ge8–H83": 5.38}, "bonded_neighbours_Å": {"Ge8": "Ge5 2.44, Ge4 2.45, Ge20 2.45, Ga85 2.45", "H83": "C86 1.09", "Ga85": "C94 1.96, C90 1.96, Ge8 2.45", "C86": "H83 1.09, H88 1.09, H87 1.09, H89 1.09"}, "loewdin_charges_e": {"Ge8": -0.08, "H83": 0.2, "Ga85": 0.69, "C86": -0.64, "mean of all atoms": 0.03}, "gap_eV": {"r²SCAN+rVV10": 2.07, "HSE06-D3(BJ)": 2.44}, "dipole_e_Å": 0.2}, {"state": "the surface after the step", "is": "a minimum", "lengths_Å": {"Ga85–Ge8": 2.45}, "bonded_neighbours_Å": {"Ge8": "Ge5 2.44, Ge4 2.45, Ge20 2.45, Ga85 2.45", "Ga85": "C94 1.96, C90 1.96, Ge8 2.45"}, "loewdin_charges_e": {"Ge8": -0.09, "Ga85": 0.7, "mean of all atoms": 0.03}, "gap_eV": {"r²SCAN+rVV10": 2.06, "HSE06-D3(BJ)": 2.44}, "band_edges_from_the_vacuum_eV": {"r²SCAN+rVV10": {"highest_filled": -4.73, "lowest_empty": -2.67}, "HSE06-D3(BJ)": {"highest_filled": -4.91, "lowest_empty": -2.47}}, "dipole_e_Å": 0.18}, {"state": "the leaving gas", "is": "a molecule of CH₄", "lengths_Å": {"C86–H83": 1.09}, "bonded_neighbours_Å": {"H83": "C86 1.09", "C86": "H89 1.09, H83 1.09, H87 1.09, H88 1.09"}, "loewdin_charges_e": {"H83": 0.21, "C86": -0.65, "mean of all atoms": 0.04}, "homo_lumo_gap_eV": {"r²SCAN+rVV10": 9.74, "HSE06-D3(BJ)": 10.18}}]}, "structures": {"about": "Positions in Å of the reacting groups and the atoms that hold them, with the vacuum along +z. The slab is periodic in its plane, so two bonded atoms may be printed a cell apart. The minima and saddles are r²SCAN+rVV10's.", "the path's start": "Ge4 1.98 4.26 15.21; Ge5 6.02 4.24 15.18; Ge8 4.00 5.60 15.19; Ge20 4.00 7.07 13.23; H83 4.02 6.53 16.45; Ga85 3.84 6.21 18.61; C86 5.00 7.77 18.88; H87 5.14 7.92 19.96; H88 6.00 7.62 18.45; H89 4.57 8.69 18.47; C90 4.58 4.39 18.78; H91 4.38 4.05 19.81; H92 4.11 3.68 18.11; H93 5.66 4.35 18.63; C94 1.89 6.43 18.69; H95 1.35 5.54 18.35; H96 1.61 6.59 19.74; H97 1.54 7.29 18.13", "the saddle": "Ge4 2.00 4.27 15.19; Ge5 5.98 4.24 15.17; Ge8 4.00 5.68 15.38; Ge20 4.00 7.06 13.32; H83 4.41 6.75 16.95; Ga85 3.54 5.80 18.11; C86 4.85 7.48 18.27; H87 4.79 7.42 19.37; H88 5.90 7.39 18.00; H89 4.46 8.45 17.97; C90 4.50 4.20 18.68; H91 4.31 4.05 19.75; H92 4.16 3.31 18.15; H93 5.57 4.30 18.53; C94 1.76 6.42 18.56; H95 1.00 5.66 18.41; H96 1.77 6.68 19.63; H97 1.48 7.31 18.00", "the path's end": "Ge4 2.04 4.28 15.19; Ge5 5.98 4.27 15.17; Ge8 4.01 5.72 15.31; Ge20 4.00 7.07 13.26; H83 5.13 9.38 19.10; Ga85 4.04 6.59 17.60; C86 4.22 9.97 19.01; H87 3.63 9.88 19.91; H88 4.49 11.01 18.84; H89 3.63 9.62 18.16; C90 5.76 6.58 18.54; H91 5.61 6.71 19.62; H92 6.29 5.64 18.36; H93 6.40 7.39 18.18; C94 2.35 6.82 18.55; H95 1.90 5.82 18.69; H96 2.52 7.25 19.54; H97 1.63 7.42 18.01"}, "run_times": ["relaxations with the learned potential PET-MAD and D3(BJ) (84 atoms): 24 s on 8 vCPUs (AMD EPYC).", "search for the step's paths with the learned potential PET-MAD and D3(BJ) (97 atoms): 781 s on 16 vCPUs (AMD EPYC).", "r²SCAN+rVV10 relaxation in our DFT code, with the learned potential PET-MAD choosing the steps, 4 runs (84 to 97 atoms): 66 to 250 s each on 16 vCPUs (AMD EPYC, Intel Xeon).", "r²SCAN+rVV10 single point in our DFT code, with a search for lower electronic states, 7 runs (84 to 97 atoms): 139 to 453 s each on 16 vCPUs (AMD EPYC, Intel Xeon).", "r²SCAN+rVV10 relaxation of a molecule in our DFT code, with the learned potential PET-MAD choosing the steps, 2 runs (5 to 13 atoms): 19 to 21 s each on 8 vCPUs (AMD EPYC).", "r²SCAN+rVV10 single point of a molecule in our DFT code, with a search for lower electronic states, 2 runs (5 to 13 atoms): 19 to 30 s each on 8 vCPUs (AMD EPYC, AMD EPYC 9755).", "r²SCAN+rVV10 search for saddles and their ends in our DFT code, with the learned potential PET-MAD choosing the steps (97 atoms): 1,307 s on 16 vCPUs (Intel Xeon).", "rev-vdW-DF2 single point of a molecule in our DFT code, with a search for lower electronic states, 2 runs (5 to 13 atoms): 11 to 15 s each on 8 vCPUs (AMD EPYC, AMD EPYC 9755).", "RPBE single point of a molecule in our DFT code, with a search for lower electronic states, 2 runs (5 to 13 atoms): 9 to 14 s each on 8 vCPUs (AMD EPYC, Intel Xeon).", "HSE06-D3(BJ) single point of a molecule in our DFT code, with a search for lower electronic states, 2 runs (5 to 13 atoms): 11 to 25 s each on 8 vCPUs (AMD EPYC, AMD EPYC 9755).", "ωB97M-V single point of a molecule in our DFT code, with a search for lower electronic states, 2 runs (5 to 13 atoms): 44 to 55 s each on 8 vCPUs (AMD EPYC, AMD EPYC 9755).", "rev-vdW-DF2 single point in our DFT code, with a search for lower electronic states (84 atoms): 66 s on 16 vCPUs (AMD EPYC).", "RPBE single point in our DFT code, with a search for lower electronic states (84 atoms): 137 s on 16 vCPUs (Intel Xeon).", "HSE06-D3(BJ) single point in our DFT code, with a search for lower electronic states (84 atoms): 19 s on one H200.", "ωB97M-V single point in our DFT code, with a search for lower electronic states (84 atoms): 58 s on one H200.", "rev-vdW-DF2 single points on 4 structures in our DFT code, with a search for lower electronic states (97 atoms): 538 s on 16 vCPUs (Intel Xeon).", "RPBE single points on 4 structures in our DFT code, with a search for lower electronic states (97 atoms): 474 s on 16 vCPUs (Intel Xeon).", "HSE06-D3(BJ) single points on 4 structures in our DFT code, with a search for lower electronic states (97 atoms): 100 s on one H100.", "ωB97M-V single points on 4 structures in our DFT code, with a search for lower electronic states (97 atoms): 280 s on one H100.", "r²SCAN+rVV10 force constants by finite differences in our DFT code, 5 runs (84 to 97 atoms): 658 to 4,529 s each on 16 vCPUs (AMD EPYC, AMD EPYC 9755, Intel Xeon, Intel Xeon 6975P-C).", "r²SCAN+rVV10 force constants by finite differences in our DFT code, 2 runs (5 to 13 atoms): 93 to 217 s each on 8 vCPUs (AMD EPYC, AMD EPYC 9755).", "single points of a molecule or a capped cluster in HSE06-D3(BJ), ωB97M-V, r²SCAN+rVV10, in a triple-zeta basis, in our DFT code, 7 runs (5 to 27 atoms): 5 to 59 s each on 8 vCPUs (AMD EPYC, AMD EPYC 9755, Intel Xeon).", "CCSD(T) of a molecule or a capped cluster in a triple-zeta basis, with MP2 in a quadruple-zeta one, in our DFT code (14 atoms): 47 s on 16 vCPUs (AMD EPYC).", "CCSD(T) of a molecule or a capped cluster in a triple-zeta basis, with MP2 in a quadruple-zeta one, in our DFT code, 2 runs (5 to 13 atoms): 4 to 70 s each on 8 vCPUs (AMD EPYC, AMD EPYC 9755).", "CCSD(T) of a molecule or a capped cluster in a triple-zeta basis, with MP2 in a quadruple-zeta one, in our DFT code, 4 runs (22 to 27 atoms): 120 to 459 s each on 32 vCPUs (AMD EPYC 9755, Intel Xeon)."]}